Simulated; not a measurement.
{"formula": "CsNaC2", "space_group": "Pbcm", "property": "spin–orbit splittings at the band edges", "method": {"name": "r²SCAN with spin–orbit coupling", "program": "dft", "known_error": "In our tests on 11 semiconductors with no atom heavier than tellurium, r²SCAN's split-off energies were typically 5% under the measured ones (in Carrier and Wei, arXiv:cond-mat/0403409), while its gaps are usually too narrow, and its spin splittings have had only one test against measurement (Sakano et al., arXiv:1205.3005)."}, "notes": ["The bands, and so the gap, were made self-consistent with spin–orbit coupling, with no atom moved.", "The crystal has an inversion, which with time reversal keeps every level twofold, so no band's spins are split.", "Coordinates of k are in the reciprocal axes of the conventional cell.", "The remaining notes are on the crystal's structure and ground state.", "The gap in r²SCAN is typically 20 to 30% too narrow, by our tests."], "structure": {"cell": {"a": 8.304, "b": 6.912, "c": 6.521}, "sites": [["Cs", "4d", 0.1562, 0.0417, 0.25], ["Na", "4c", 0.5398, 0.25, 0], ["C", "4d", 0.2483, 0.562, 0.25], ["C", "4d", 0.373, 0.459, 0.25]], "relaxed_in": "r²SCAN", "starting_structure": "a calculated one from the Materials Project"}, "values": {"r²SCAN_gap_without_the_coupling_eV": 3.63, "r²SCAN_gap_with_the_coupling_eV": 3.63, "valence_top_at": "near k = (0.5, 0.33, 0)", "conduction_bottom_at": "zone-boundary point k = (0.5, 0, 0)", "valence_spin_splitting_meV": 0, "valence_spin_splitting_coefficient_α_eV_Å": 0, "conduction_spin_splitting_meV": 0, "conduction_spin_splitting_coefficient_α_eV_Å": 0}, "ground_state": {"method": "r²SCAN", "program": "dft", "energy_above_hull_meV_per_atom": 167, "magnetic_order": "none"}, "notes_on_the_results": {"notes": ["Without the coupling, neither edge is a threefold level that lies clear of the other bands, so no split-off energy is given."]}, "run_times": {"this_property": ["r²SCAN+SOC single point with band energies (16 atoms, 36 k-points, with a search for the band edges over many further k-points): 14 s on 16 vCPUs (AMD EPYC)."]}}